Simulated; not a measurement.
{"series": "CHCCHCHCCH* → CHCCHCHCC* + H*, on the clean faces of conductors", "what_changes": "the face", "about": "These values are gathered from the members' own records, and the series may have further members that aren't given here. A pair of members is compared in the methods that have both. The methods disagree on it if two put it in opposite orders, each by more than any stated margin, and it's otherwise too close to tell if one is within that margin. Signs are counted likewise. A percentage is null where the mean size is within the margin. Agreement between methods doesn't show that they're right.", "quantities": [{"quantity": "the reaction's energy, in eV", "methods_and_checks": ["Plane-wave PAW DFT. rev-vdW-DF2 made the structures and vibrations, from starts that learned potentials proposed, and r²SCAN+rVV10, optB88-vdW and RPBE are single points on those structures. optB88-vdW is close kin to rev-vdW-DF2, so their agreement shows little, and RPBE has no dispersion, so it binds large fragments too weakly. A star marks what is adsorbed. Each fragment is alone in its cell on a clean face, where a film that grows is crowded and rough. Energies are electronic, with no zero-point energy unless they say so. Against 9 binding energies of H, O and small molecules on Ru, Rh and Ir, derived from measurements, the mean absolute error was 0.33 eV (29% of the mean size) in rev-vdW-DF2, 0.49 (43%) in r²SCAN+rVV10, 0.33 (29%) in optB88-vdW and 0.29 (25%) in RPBE. In rev-vdW-DF2, all of them were too strong. RPBE's error is mostly that of NH₃ and two alkanes, which it binds too weakly or not at all. In rev-vdW-DF2, 7 differences between them of over 0.2 eV (0.61 on average) were 25% off, and 100% had the right sign. So rev-vdW-DF2 missed our pass mark (0.2 eV and 25%, with differences under 50% off and 85% right in sign). Trends between faces are barely tested. No measured case had a halogen, a precursor or a large ligand, or was on Mo or a compound."], "members": [{"member": "Mo(111)", "rev-vdW-DF2": -0.26, "r²SCAN+rVV10": -0.31, "optB88-vdW": -0.26, "RPBE": -0.29}, {"member": "Rh(100)", "rev-vdW-DF2": 0.07, "r²SCAN+rVV10": -0.03, "optB88-vdW": 0.14, "RPBE": 0.12}, {"member": "Ru(10-11)", "rev-vdW-DF2": -0.3, "r²SCAN+rVV10": -0.32, "optB88-vdW": -0.3, "RPBE": -0.26}], "agreement": {"margin": 0.05, "all methods but RPBE": {"on_each_member's_sign": {"agree": 2, "disagree": 0, "too_close_to_tell": 1}, "on_each_pair's_order": {"agree": 2, "disagree": 0, "too_close_to_tell": 1}}, "all methods": {"on_each_member's_sign": {"agree": 2, "disagree": 0, "too_close_to_tell": 1}, "on_each_pair's_order": {"agree": 2, "disagree": 0, "too_close_to_tell": 1}}, "r²SCAN+rVV10 against rev-vdW-DF2": {"on_each_member's_sign": {"agree": 2, "disagree": 0, "too_close_to_tell": 1}, "on_each_pair's_order": {"agree": 2, "disagree": 0, "too_close_to_tell": 1}, "mean_difference": -0.0567, "mean_absolute_difference_as_percent_of_the_mean_size": 27.0, "mean_absolute_difference_in_changes_between_members_as_percent_of_their_mean_size": 21.6}, "optB88-vdW against rev-vdW-DF2": {"on_each_member's_sign": {"agree": 3, "disagree": 0}, "on_each_pair's_order": {"agree": 2, "disagree": 0, "too_close_to_tell": 1}, "mean_difference": 0.0233, "mean_absolute_difference_as_percent_of_the_mean_size": 11.1, "mean_absolute_difference_in_changes_between_members_as_percent_of_their_mean_size": 18.9}, "RPBE against rev-vdW-DF2": {"on_each_member's_sign": {"agree": 3, "disagree": 0}, "on_each_pair's_order": {"agree": 2, "disagree": 0, "too_close_to_tell": 1}, "mean_difference": 0.02, "mean_absolute_difference_as_percent_of_the_mean_size": 19.0, "mean_absolute_difference_in_changes_between_members_as_percent_of_their_mean_size": 21.6}}}, {"quantity": "the barrier, as the rise from the reactants to the highest of them, the top and the products, in eV", "methods_and_checks": ["Plane-wave PAW DFT. rev-vdW-DF2 made the structures and vibrations, from starts that learned potentials proposed, and r²SCAN+rVV10, optB88-vdW and RPBE are single points on those structures. optB88-vdW is close kin to rev-vdW-DF2, so their agreement shows little, and RPBE has no dispersion, so it binds large fragments too weakly. A star marks what is adsorbed. Each fragment is alone in its cell on a clean face, where a film that grows is crowded and rough. Energies are electronic, with no zero-point energy unless they say so. Against 15 barriers of small molecules on Ru, Rh, Ir and NiAl, derived from measurements (three are those of functionals that match molecular beams, one of them RPBE), the mean absolute error was 0.41 eV (46% of the mean size) in rev-vdW-DF2, 0.50 (55%) in r²SCAN+rVV10, 0.35 (39%) in optB88-vdW and 0.16 (18%) in RPBE. On average rev-vdW-DF2 put the 7 from the gas 0.56 eV (77%) too low, the 5 splittings on the surface 0.29 eV (31%) too low and the 3 recombinations 0.28 eV (22%) too high. In rev-vdW-DF2, 29 differences between them of over 0.2 eV (0.87 on average) were 58% off, and 86% had the right sign. So rev-vdW-DF2 missed our pass mark (0.2 eV and 25%, with differences under 50% off and 85% right in sign). RPBE met it. Trends between faces are barely tested. No measured case had a halogen, a precursor or a large ligand, or was on Mo or a silicide."], "members": [{"member": "Mo(111)", "rev-vdW-DF2": 0.56, "r²SCAN+rVV10": 0.57, "optB88-vdW": 0.59, "RPBE": 0.56}, {"member": "Rh(100)", "rev-vdW-DF2": 0.76, "r²SCAN+rVV10": 0.73, "optB88-vdW": 0.83, "RPBE": 0.81}, {"member": "Ru(10-11)", "rev-vdW-DF2": 0.59, "r²SCAN+rVV10": 0.64, "optB88-vdW": 0.57, "RPBE": 0.65}], "agreement": {"margin": 0.05, "all methods but RPBE": {"on_each_member's_sign": {"agree": 3, "disagree": 0}, "on_each_pair's_order": {"agree": 2, "disagree": 0, "too_close_to_tell": 1}}, "all methods": {"on_each_member's_sign": {"agree": 3, "disagree": 0}, "on_each_pair's_order": {"agree": 2, "disagree": 0, "too_close_to_tell": 1}}, "r²SCAN+rVV10 against rev-vdW-DF2": {"on_each_member's_sign": {"agree": 3, "disagree": 0}, "on_each_pair's_order": {"agree": 2, "disagree": 0, "too_close_to_tell": 1}, "mean_difference": 0.01, "mean_absolute_difference_as_percent_of_the_mean_size": 4.7, "mean_absolute_difference_in_changes_between_members_as_percent_of_their_mean_size": 40.0}, "optB88-vdW against rev-vdW-DF2": {"on_each_member's_sign": {"agree": 3, "disagree": 0}, "on_each_pair's_order": {"agree": 2, "disagree": 0, "too_close_to_tell": 1}, "mean_difference": 0.0267, "mean_absolute_difference_as_percent_of_the_mean_size": 6.3, "mean_absolute_difference_in_changes_between_members_as_percent_of_their_mean_size": 45.0}, "RPBE against rev-vdW-DF2": {"on_each_member's_sign": {"agree": 3, "disagree": 0}, "on_each_pair's_order": {"agree": 2, "disagree": 0, "too_close_to_tell": 1}, "mean_difference": 0.0367, "mean_absolute_difference_as_percent_of_the_mean_size": 5.8, "mean_absolute_difference_in_changes_between_members_as_percent_of_their_mean_size": 30.0}}}]}